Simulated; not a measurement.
{"series": "Core levels after a step on hydroxylated β-Ga₂O₃(010), with 5.8 terminal OH and 5.8 bridging OH per nm²: AlL₃ binds at O–H and loses L as HL", "what_changes": "the ligand L", "about": "These values are gathered from the members' own records, and the series may have further members that aren't given here. A pair of members is compared in the methods that have both. The methods disagree on it if two put it in opposite orders, each by more than any stated margin, and it's otherwise too close to tell if one is within that margin. Signs are counted likewise. A percentage is null where the mean size is within the margin. Agreement between methods doesn't show that they're right.", "quantities": [{"quantity": "Al 2p3/2 binding energy from the clean face's vacuum level, in eV", "methods_and_checks": ["Plane-wave PAW DFT in VASP 6.6.1, as the difference of total energies with and without a core hole, corrected on a surface for the hole's periodic images. Each functional takes the same structure, which r²SCAN+rVV10 in our DFT code relaxed, mostly from a learned potential's proposal. Each element's binding energies are tied to one measured line, so the functionals' agreement on their size shows little, and it's their changes between members that test them. The runs have a frozen core, and on our test molecules r²SCAN's 2p shifts of Al, Si, P and S were on average 6 to 7% larger than all-electron PySCF's, by up to 0.6 eV, and some metals' were off by as large a share or more. A small shift whose initial- and final-state parts nearly cancel can be off by a larger one. A member with unlike atoms of an element gives the sort that its note names. Unless the quantity names an element, that atom can be of another element from one member to the next, as the one that binds comes first. Outside metals each face has its own zero, its vacuum level, so a change of binding energy between faces includes that of their potentials, and spectra wouldn't show it as it stands. Members can differ in their site and coverage, and their own records have the known errors."], "members": [{"member": "Cl (monomer)", "note": "2p3/2 of Al in AlCl2, bonded to 2 Cl, and to 3 O of the surface; its sort is unchecked against measurements", "r²SCAN": 79.83, "HSE06": 79.83, "PBEsol": 79.54}, {"member": "Me (monomer)", "note": "2p3/2 of Al in C2H6Al, bonded to 2 C, and to 3 O of the surface; its sort is unchecked against measurements", "r²SCAN": 77.68, "HSE06": 77.64, "PBEsol": 77.51}], "agreement": {"margin": 0.1, "all methods": {"on_each_member's_sign": {"agree": 2, "disagree": 0}, "on_each_pair's_order": {"agree": 1, "disagree": 0}}, "HSE06 against r²SCAN": {"on_each_member's_sign": {"agree": 2, "disagree": 0}, "on_each_pair's_order": {"agree": 1, "disagree": 0}, "mean_difference": -0.02, "mean_absolute_difference_as_percent_of_the_mean_size": 0.0, "mean_absolute_difference_in_changes_between_members_as_percent_of_their_mean_size": 1.9}, "PBEsol against r²SCAN": {"on_each_member's_sign": {"agree": 2, "disagree": 0}, "on_each_pair's_order": {"agree": 1, "disagree": 0}, "mean_difference": -0.23, "mean_absolute_difference_as_percent_of_the_mean_size": 0.3, "mean_absolute_difference_in_changes_between_members_as_percent_of_their_mean_size": 5.6}}}, {"quantity": "shift from the substrate's own line, of a surface atom that the species has changed, in eV", "methods_and_checks": ["Plane-wave PAW DFT in VASP 6.6.1, as the difference of total energies with and without a core hole, corrected on a surface for the hole's periodic images. Each functional takes the same structure, which r²SCAN+rVV10 in our DFT code relaxed, mostly from a learned potential's proposal. Each element's binding energies are tied to one measured line, so the functionals' agreement on their size shows little, and it's their changes between members that test them. The runs have a frozen core, and on our test molecules r²SCAN's 2p shifts of Al, Si, P and S were on average 6 to 7% larger than all-electron PySCF's, by up to 0.6 eV, and some metals' were off by as large a share or more. A small shift whose initial- and final-state parts nearly cancel can be off by a larger one. A member with unlike atoms of an element gives the sort that its note names. Unless the quantity names an element, that atom can be of another element from one member to the next, as the one that binds comes first. Outside metals each face has its own zero, its vacuum level, so a change of binding energy between faces includes that of their potentials, and spectra wouldn't show it as it stands. Members can differ in their site and coverage, and their own records have the known errors."], "members": [{"member": "Cl (monomer)", "note": "1s of surface O bonded to 2 Ga, and to Al of the species; its sort is unchecked against measurements", "r²SCAN": 0.0, "HSE06": -0.02, "PBEsol": 0.01}, {"member": "Me (monomer)", "note": "1s of surface O bonded to 2 Ga, and to Al of the species; its sort is unchecked against measurements", "r²SCAN": -0.36, "HSE06": -0.39, "PBEsol": -0.34}], "agreement": {"margin": 0.1, "all methods": {"on_each_member's_sign": {"agree": 1, "disagree": 0, "too_close_to_tell": 1}, "on_each_pair's_order": {"agree": 1, "disagree": 0}}, "HSE06 against r²SCAN": {"on_each_member's_sign": {"agree": 1, "disagree": 0, "too_close_to_tell": 1}, "on_each_pair's_order": {"agree": 1, "disagree": 0}, "mean_difference": -0.025, "mean_absolute_difference_as_percent_of_the_mean_size": 13.9, "mean_absolute_difference_in_changes_between_members_as_percent_of_their_mean_size": 2.8}, "PBEsol against r²SCAN": {"on_each_member's_sign": {"agree": 1, "disagree": 0, "too_close_to_tell": 1}, "on_each_pair's_order": {"agree": 1, "disagree": 0}, "mean_difference": 0.015, "mean_absolute_difference_as_percent_of_the_mean_size": 8.3, "mean_absolute_difference_in_changes_between_members_as_percent_of_their_mean_size": 2.8}}}]}